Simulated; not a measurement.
{"formula": "Ca5PdAu2", "space_group": "Pbam", "property": "plasma frequency and Fermi velocity", "method": {"name": "r²SCAN", "program": "The DFT code and BoltzTraP2 26.3.1", "known_error": "In our tests on 28 metals, its plasma frequencies missed the measured ones by 13% in the median and were mostly too high, most of all in the magnets Fe and FeSn, at 1.7 and 2.6 times the measured."}, "notes": ["BoltzTraP2 interpolated the bands from 234 irreducible k-points. The sums over the Fermi surface are at 300 K, without spin–orbit coupling. The plasma frequency is Drude's, unscreened. All electrons are taken to have one mean free path λ, which isn't calculated. Correlations that make electrons heavier are left out."], "structure": {"cell": {"a": 7.851, "b": 12.69, "c": 4.445}, "sites": [["Ca", "2a", 0, 0, 0], ["Ca", "4g", 0.1666, 0.2989, 0], ["Ca", "4h", 0.1736, 0.5918, 0.5], ["Pd", "2c", 0, 0.5, 0], ["Au", "4h", 0.0418, 0.8285, 0.5]], "relaxed_in": "r²SCAN", "starting_structure": "a calculated one from the Alexandria database"}, "values": {"plasma_frequency_eV": 3.03, "rms_fermi_velocity_1e5_m_per_s": 4.35, "resistivity_times_mean_free_path_1e-16_ohm_m2": 24.5, "lowest_plasma_frequency_eV": 2.36, "highest_plasma_frequency_eV": 3.33, "resistivity_times_mean_free_path_along_best_axis_1e-16_ohm_m2": 20.7, "resistivity_times_mean_free_path_along_worst_axis_1e-16_ohm_m2": 38.0}, "ground_state": {"method": "r²SCAN", "program": "dft", "energy_above_hull_meV_per_atom": 26, "magnetic_order": "none"}, "notes_on_the_results": {"notes": ["The plasma frequency is 3.33 eV along c, 3.31 along b and 2.36 along a, with a root mean square of 3.03. On their own k-mesh, these sums have 0.51 states per eV and atom at the Fermi level.", "The resistivity times λ is 20.7 × 10⁻¹⁶ Ω m² along b, 20.9 along c and 38.0 along a, with a harmonic mean of 24.5."]}, "run_times": {"this_property": ["r²SCAN single point with band energies, 5 runs (16 atoms, 135 k-points): from 17 s (bands at 42 k-points) to 41 s (bands at 320 k-points) on 16 vCPUs, summing to 2.5 min.", "BoltzTraP2, band interpolation and Boltzmann transport, 3 runs (16 atoms): from 3 s (8 bands, 42 irreducible k-points) to 4 s (9 bands, 234 irreducible k-points) on 4 vCPUs (Intel Xeon), summing to 10 s.", "Together these used 41 vCPU-minutes."]}}